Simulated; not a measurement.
{"formula": "BiSbTeSe2", "space_group": "R3m", "property": "the electronic and static permittivities, Born charges and optical vibrations at Γ", "method": {"name": "the dielectric response, starting from the crystal as relaxed in r²SCANh", "program": "our DFT code", "as_run": ["Our DFT code calculated the response to a field and the vibrations at Γ by perturbation theory in r²SCANh, for the relaxed crystal. The force constants come from a coarser k-mesh than usual, and are corrected by the change that r²SCAN shows between the two."], "in_general": "Perturbation theory gives the electronic permittivity and, except in most magnets, the Born charges. Where it can't take the ground state's functional, another stands in. Harmonic vibrations give the ions' part. Against measurements, r²SCAN's electronic permittivity was typically 5% off (HSE06's 2%), at worst 31% high or 66% low, and the top frequency 3%. Across 120 crystals, r²SCAN's static permittivity was typically 4% off below 20, and 21% above. Our DFT code gives the electrons' response and force constants. A repeat uses VASP. Our own scripts take slopes where runs give only forces or Berry phases, impose symmetry and sum rules, find the modes, and apply Gonze and Lee's formulas.", "caveats": ["Those differ slightly, which adds to the error of any difference between the runs, and can by itself fail a check.", "The real crystal has Bi and Sb mixed on one site, and Te and Se on another. This is an ordered model of it, with one element in each plane."]}, "notes": ["Our DFT code calculated the response to a field and the vibrations at Γ by perturbation theory in r²SCANh, for the relaxed crystal. The force constants come from a coarser k-mesh than usual, and are corrected by the change that r²SCAN shows between the two."], "caution": "Some of these results are doubtful; see the notes after them.", "values": {"electronic_permittivity": null, "static_permittivity": null, "refractive_index": null, "birefringence": null, "lowest_optical_vibration_at_Γ_in_cm⁻¹": null, "highest_vibration_at_Γ_without_the_longitudinal_shift_in_cm⁻¹": null, "highest_vibration_at_Γ_with_the_longitudinal_shift_in_cm⁻¹": null}, "structure": {"cell": {"a": 4.183, "c": 30.588}, "sites": [["Bi", "3a", 0, 0, 0], ["Sb", "3a", 0, 0, 0.2111], ["Te", "3a", 0, 0, 0.8215], ["Se", "3a", 0, 0, 0.3835], ["Se", "3a", 0, 0, 0.6046]], "relaxed_in": "r²SCANh", "starting_structure": "a calculated one, made by putting other elements into a structure from the Materials Project or the Crystallography Open Database and relaxing it with the learned potential PET-OMat"}, "notes_on_the_results": {"notes": ["This tool's values are printed only as calculated, and are too unsure to count as results. The response to a field didn't converge with the k-points of our usual mesh, and no finer one was run.", "Electronic permittivity ε∞, with the ions held: 17.94 in the plane of a and b and 8.93 along c, with a mean of 14.93. Well below the gap and above the vibrations, the mean gives a refractive index of 3.864, and the birefringence is 1.247, with the lower index for a field along c.", "Born charges in e, as means over directions: Bi +5.87 (principal values +2.60, +7.51 and +7.51), Sb +5.34 (principal values +2.20, +6.91 and +6.91), Te −2.47 (principal values −3.55, −3.55 and −0.31), Se1 −3.67 (principal values −4.80, −4.80 and −1.41), Se2 −5.07 (principal values −6.07, −6.07 and −3.07). For a shift and a field along c they are +2.60, +2.20, −0.31, −1.41 and −3.07.", "Static permittivity, with the ions free and the cell held: 132 in the plane of a and b and 11.9 along c, with a mean of 91.7. Of the 76.7 that the ions add to the mean, 75.3 comes from the vibration at 65 cm⁻¹ (kinetic energy 54% Se, 27% Sb and 15% Bi). The lowest vibration that adds 0.1 or more is at 39 cm⁻¹ (43% Bi, 29% Sb and 22% Te), and adds 0.29. The polar vibrations' mean frequency, weighted by what each adds and taken over inverse squares, is 65 cm⁻¹.", "Optical vibrations at Γ, without the longitudinal shift, in cm⁻¹: 39* (×2), 65* (×2), 69*, 122* (×2), 133* (×2), 144*, 168*, 188*. Those marked * are infrared-active. The lowest one's kinetic energy is 43% Bi, 29% Sb and 22% Te, and the highest one's 51% Sb, 31% Te and 13% Se. With the field that a long polar wave brings, the highest frequency in any direction is 192 cm⁻¹, and that vibration's kinetic energy is 58% Sb, 28% Te and 14% Se."], "on_the_method": {"caveats": ["This tool's values are printed only as calculated, and are too unsure to count as results."]}}, "run_times": {"this_calculation": ["Our DFT code, r²SCANh DFPT Γ-point phonons with their ground state (5 atoms, 98 k-points): 16 min on 32 vCPUs (Intel Xeon).", "Our DFT code, r²SCAN DFPT Γ-point phonons with their ground state (5 atoms, 98 k-points): 25 s on 4 vCPUs (AMD EPYC).", "Our DFT code, r²SCAN DFPT Γ-point phonons with their ground state (5 atoms, 338 k-points): 42 s on 16 vCPUs (AMD EPYC).", "Our DFT code, r²SCANh single point (5 atoms, 64 k-points): 12 s on 16 vCPUs (AMD EPYC).", "Our DFT code, r²SCANh DFPT permittivity and Born charges with their ground state (5 atoms, 64 k-points): 4.4 min on 16 vCPUs (AMD EPYC).", "Our DFT code, r²SCAN DFPT permittivity and Born charges with their ground state (5 atoms, 64 k-points): 3.8 min on 4 vCPUs (Intel Xeon).", "Our DFT code, r²SCAN DFPT permittivity and Born charges with their ground state (5 atoms, 338 k-points, 1,728-point k-mesh for the density and further k-points of its own for the field's response): 39 s on 16 vCPUs (AMD EPYC).", "Together these used 10 vCPU-hours."]}}